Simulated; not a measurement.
{"formula": "NaAgSrI4", "space_group": "Imma", "property": "electric field gradients and quadrupole couplings", "method": {"name": "r²SCAN+rVV10", "program": "dft", "known_error": "In our tests on 74 crystals, 83 quadrupole couplings of various elements lay typically 10% from the measured ones, and within 25% four times in five, though small ones can be far off."}, "notes": ["The gradients are for atoms at rest. Vzz is the tensor's principal value of largest size. A coupling is the size of eQVzz/h, for the isotope's tabulated quadrupole moment Q (Stone, IAEA, INDC(NDS)-0833, 2021). A site's number counts its element's sites in the structure's order.", "Spin–orbit coupling is left out, which can move the gradients at and beside I. In our tests it moved some heavy elements' by next to nothing, and Bi's in Bi₂Se₃ by over half.", "The remaining notes are on the crystal's structure and ground state.", "r²SCAN+rVV10 puts Cu's and Ag's filled d levels too high, so such a compound's gap is typically 1 to 2 eV too narrow, and can close.", "With spin–orbit coupling a gap in r²SCAN+rVV10 is usually too narrow, so it needn't be nearer the real one than the gap without."], "values": {"sites": {"Na": {"Vzz_1e21_V_per_m2": 0.23, "asymmetry": 0.43, "isotope": "23Na", "quadrupole_coupling_size_MHz": 0.59, "highest_NQR_line_MHz": 0.304}, "Ag": {"Vzz_1e21_V_per_m2": -4.02, "asymmetry": 0.44}, "Sr": {"Vzz_1e21_V_per_m2": -1.19, "asymmetry": 0.02, "isotope": "87Sr", "quadrupole_coupling_size_MHz": 8.79, "highest_NQR_line_MHz": 1.47}, "I1": {"Vzz_1e21_V_per_m2": 22.6, "asymmetry": 0.2, "Vzz_axis": "towards a neighbouring Ag", "isotope": "127I", "quadrupole_coupling_size_MHz": 376, "highest_NQR_line_MHz": 112}, "I2": {"Vzz_1e21_V_per_m2": 16.7, "asymmetry": 0.29, "Vzz_axis": "towards a neighbouring Ag", "isotope": "127I", "quadrupole_coupling_size_MHz": 278, "highest_NQR_line_MHz": 82.2}}}, "structure": {"cell": {"a": 9.01, "b": 9.415, "c": 12.812}, "sites": [["Na", "4c", 0.25, 0.25, 0.25], ["Ag", "4e", 0, 0.25, 0.6465], ["Sr", "4a", 0, 0, 0], ["I", "8h", 0, 0.0139, 0.2531], ["I", "8i", 0.2476, 0.25, 0.5006]], "relaxed_in": "r²SCAN+rVV10", "starting_structure": "a calculated one from the Alexandria database"}, "ground_state": {"method": "r²SCAN+rVV10", "program": "dft", "energy_above_hull_meV_per_atom": 31, "magnetic_order": "none"}, "notes_on_the_results": {"notes": ["By Löwdin's projections, I1's p orbital along the axis of Vzz holds 1.77 electrons, and the two across it 1.88 each on average; I2's p orbital along the axis of Vzz holds 1.77 electrons, and the two across it 1.84 each on average. These counts move charge from anions to cations, so they compare only between sites with like neighbours, and to about 0.03 electron. In our tests an imbalance of under 0.2 electron followed the gradient poorly."]}, "run_times": {"this_property": ["r²SCAN+rVV10 single point with electric field gradients (14 atoms, 72 k-points): 44 s on 4 vCPUs (Intel Xeon).", "r²SCAN+rVV10 single point (14 atoms, 72 k-points): 68 s on 4 vCPUs (Intel Xeon).", "Together these used 7.5 vCPU-minutes."]}}